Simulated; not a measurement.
{"series": "Fluorite oxides with 2 Nd on cation sites and 1 anion vacancy, in a cell of 32 formula units, as a (001) film at 0% strain", "what_changes": "the host", "about": "These values are gathered from the members' own records, and the series may have further members that aren't given here. A pair of members is compared in the methods that have both. The methods disagree on it if two put it in opposite orders, each by more than any stated margin, and it's otherwise too close to tell if one is within that margin. Signs are counted likewise. A percentage is null where the mean size is within the margin. Agreement between methods doesn't show that they're right.", "quantities": [{"quantity": "the monoclinic (P2₁/c) phase's energy over that of the polar phase in the film's named orientation, in meV per formula unit", "methods_and_checks": ["DFT, from structures that the learned potential PET-MAD proposed. Each semilocal functional has its own relaxations, and any other method is a single point on those of r²SCAN+rVV10. A film is a bulk cell, strained from its own composition's stress-free polar phase. This phase takes its lowest orientation on that plane in r²SCAN+rVV10, while the polar one that it's set against isn't turned. The other methods mostly keep that orientation, which needn't be their lowest. The nearest checks against measurements follow, for r²SCAN+rVV10. The tetragonal phase's energy over the monoclinic's at 0 K, against the heats of that change in hot HfO2 and ZrO2: 28% too high on 2 values (mark 30%); the change is 98% off. This missed our marks. Whether the dopants with which one lab found a high remanent polarisation (Y, La, Sr, Ba, Nd, Sm and Er) favour polar over monoclinic HfO2, at 6.25%, more than those with a low one (Al, Ga, In, Mg, Co and Ni): 42 of 42 pairs go the right way. This met our marks. The order within either group wasn't tested. Which way HfO2's phases move with more Y, Sr, Ba, Mg or Ce, against experiment: 5 of 6 go the right way. This met our marks. The wrong one is Mg's."], "members": [{"member": "HfO2", "r²SCAN+rVV10": -16.2, "r²SCAN": -29.7, "PBEsol": -31.9, "LDA": -21.6, "HSE06": -34.8}, {"member": "ZrO2", "r²SCAN+rVV10": -10.1, "r²SCAN": -22.4, "PBEsol": -26.5, "LDA": -14.6, "HSE06": -31.5}], "agreement": {"margin": 2.0, "all methods": {"on_each_member's_sign": {"agree": 2, "disagree": 0}, "on_each_pair's_order": {"agree": 1, "disagree": 0}}, "r²SCAN against r²SCAN+rVV10": {"on_each_member's_sign": {"agree": 2, "disagree": 0}, "on_each_pair's_order": {"agree": 1, "disagree": 0}, "mean_difference": -12.9, "mean_absolute_difference_as_percent_of_the_mean_size": 98.1, "mean_absolute_difference_in_changes_between_members_as_percent_of_their_mean_size": 19.7}, "PBEsol against r²SCAN+rVV10": {"on_each_member's_sign": {"agree": 2, "disagree": 0}, "on_each_pair's_order": {"agree": 1, "disagree": 0}, "mean_difference": -16.0, "mean_absolute_difference_as_percent_of_the_mean_size": 122.1, "mean_absolute_difference_in_changes_between_members_as_percent_of_their_mean_size": 11.5}, "LDA against r²SCAN+rVV10": {"on_each_member's_sign": {"agree": 2, "disagree": 0}, "on_each_pair's_order": {"agree": 1, "disagree": 0}, "mean_difference": -4.95, "mean_absolute_difference_as_percent_of_the_mean_size": 37.6, "mean_absolute_difference_in_changes_between_members_as_percent_of_their_mean_size": 14.8}, "HSE06 against r²SCAN+rVV10": {"on_each_member's_sign": {"agree": 2, "disagree": 0}, "on_each_pair's_order": {"agree": 1, "disagree": 0}, "mean_difference": -20.0, "mean_absolute_difference_as_percent_of_the_mean_size": 152.1, "mean_absolute_difference_in_changes_between_members_as_percent_of_their_mean_size": 45.9}}}, {"quantity": "the tetragonal (P4₂/nmc) phase's energy over that of the polar phase in the film's named orientation, in meV per formula unit", "methods_and_checks": ["DFT, from structures that the learned potential PET-MAD proposed. Each semilocal functional has its own relaxations, and any other method is a single point on those of r²SCAN+rVV10. A film is a bulk cell, strained from its own composition's stress-free polar phase. This phase takes its lowest orientation on that plane in r²SCAN+rVV10, while the polar one that it's set against isn't turned. The other methods mostly keep that orientation, which needn't be their lowest. The nearest checks against measurements follow, for r²SCAN+rVV10. The tetragonal phase's energy over the monoclinic's at 0 K, against the heats of that change in hot HfO2 and ZrO2: 28% too high on 2 values (mark 30%); the change is 98% off. This missed our marks. Whether the dopants with which one lab found a high remanent polarisation (Y, La, Sr, Ba, Nd, Sm and Er) favour polar over monoclinic HfO2, at 6.25%, more than those with a low one (Al, Ga, In, Mg, Co and Ni): 42 of 42 pairs go the right way. This met our marks. The order within either group wasn't tested. Which way HfO2's phases move with more Y, Sr, Ba, Mg or Ce, against experiment: 5 of 6 go the right way. This met our marks. The wrong one is Mg's."], "members": [{"member": "HfO2", "note": "Its own record lists a doubt. The cell that is listed as tetragonal is so only on average. It has distorted with the cell's own period, and only 30% of the Hf and Zr that could have eight bonds keep them. An undistorted tetragonal phase would lie higher.", "r²SCAN+rVV10": 66.0, "r²SCAN": 67.8, "PBEsol": 58.3, "LDA": 53.1, "HSE06": 60.4}, {"member": "ZrO2", "r²SCAN+rVV10": 8.2, "r²SCAN": 10.7, "PBEsol": 7.3, "LDA": -3.9, "HSE06": 11.4}], "agreement": {"margin": 2.0, "all methods": {"on_each_member's_sign": {"agree": 1, "disagree": 1}, "on_each_pair's_order": {"agree": 1, "disagree": 0}}, "r²SCAN against r²SCAN+rVV10": {"on_each_member's_sign": {"agree": 2, "disagree": 0}, "on_each_pair's_order": {"agree": 1, "disagree": 0}, "mean_difference": 2.15, "mean_absolute_difference_as_percent_of_the_mean_size": 5.8, "mean_absolute_difference_in_changes_between_members_as_percent_of_their_mean_size": 1.2}, "PBEsol against r²SCAN+rVV10": {"on_each_member's_sign": {"agree": 2, "disagree": 0}, "on_each_pair's_order": {"agree": 1, "disagree": 0}, "mean_difference": -4.3, "mean_absolute_difference_as_percent_of_the_mean_size": 11.6, "mean_absolute_difference_in_changes_between_members_as_percent_of_their_mean_size": 11.8}, "LDA against r²SCAN+rVV10": {"on_each_member's_sign": {"agree": 1, "disagree": 1}, "on_each_pair's_order": {"agree": 1, "disagree": 0}, "mean_difference": -12.5, "mean_absolute_difference_as_percent_of_the_mean_size": 33.7, "mean_absolute_difference_in_changes_between_members_as_percent_of_their_mean_size": 1.4}, "HSE06 against r²SCAN+rVV10": {"on_each_member's_sign": {"agree": 2, "disagree": 0}, "on_each_pair's_order": {"agree": 1, "disagree": 0}, "mean_difference": -1.2, "mean_absolute_difference_as_percent_of_the_mean_size": 11.9, "mean_absolute_difference_in_changes_between_members_as_percent_of_their_mean_size": 15.2}}}, {"quantity": "the best-oriented polar phase's energy over that of the polar phase in the film's named orientation, in meV per formula unit", "methods_and_checks": ["DFT, from structures that the learned potential PET-MAD proposed. Each semilocal functional has its own relaxations, and any other method is a single point on those of r²SCAN+rVV10. A film is a bulk cell, strained from its own composition's stress-free polar phase. This phase takes its lowest orientation on that plane in r²SCAN+rVV10, while the polar one that it's set against isn't turned. The other methods mostly keep that orientation, which needn't be their lowest. The nearest checks against measurements follow, for r²SCAN+rVV10. The tetragonal phase's energy over the monoclinic's at 0 K, against the heats of that change in hot HfO2 and ZrO2: 28% too high on 2 values (mark 30%); the change is 98% off. This missed our marks. Whether the dopants with which one lab found a high remanent polarisation (Y, La, Sr, Ba, Nd, Sm and Er) favour polar over monoclinic HfO2, at 6.25%, more than those with a low one (Al, Ga, In, Mg, Co and Ni): 42 of 42 pairs go the right way. This met our marks. The order within either group wasn't tested. Which way HfO2's phases move with more Y, Sr, Ba, Mg or Ce, against experiment: 5 of 6 go the right way. This met our marks. The wrong one is Mg's."], "members": [{"member": "HfO2", "r²SCAN+rVV10": 0.0, "r²SCAN": 0.0, "PBEsol": 0.0, "LDA": 0.0, "HSE06": 0.0}, {"member": "ZrO2", "r²SCAN+rVV10": 0.0, "r²SCAN": 0.0, "PBEsol": 0.0, "LDA": 0.0, "HSE06": 0.0}], "agreement": {"margin": 2.0, "all methods": {"on_each_member's_sign": {"agree": 0, "disagree": 0, "too_close_to_tell": 2}, "on_each_pair's_order": {"agree": 0, "disagree": 0, "too_close_to_tell": 1}}, "r²SCAN against r²SCAN+rVV10": {"on_each_member's_sign": {"agree": 0, "disagree": 0, "too_close_to_tell": 2}, "on_each_pair's_order": {"agree": 0, "disagree": 0, "too_close_to_tell": 1}, "mean_difference": 0.0, "mean_absolute_difference_as_percent_of_the_mean_size": null, "mean_absolute_difference_in_changes_between_members_as_percent_of_their_mean_size": null}, "PBEsol against r²SCAN+rVV10": {"on_each_member's_sign": {"agree": 0, "disagree": 0, "too_close_to_tell": 2}, "on_each_pair's_order": {"agree": 0, "disagree": 0, "too_close_to_tell": 1}, "mean_difference": 0.0, "mean_absolute_difference_as_percent_of_the_mean_size": null, "mean_absolute_difference_in_changes_between_members_as_percent_of_their_mean_size": null}, "LDA against r²SCAN+rVV10": {"on_each_member's_sign": {"agree": 0, "disagree": 0, "too_close_to_tell": 2}, "on_each_pair's_order": {"agree": 0, "disagree": 0, "too_close_to_tell": 1}, "mean_difference": 0.0, "mean_absolute_difference_as_percent_of_the_mean_size": null, "mean_absolute_difference_in_changes_between_members_as_percent_of_their_mean_size": null}, "HSE06 against r²SCAN+rVV10": {"on_each_member's_sign": {"agree": 0, "disagree": 0, "too_close_to_tell": 2}, "on_each_pair's_order": {"agree": 0, "disagree": 0, "too_close_to_tell": 1}, "mean_difference": 0.0, "mean_absolute_difference_as_percent_of_the_mean_size": null, "mean_absolute_difference_in_changes_between_members_as_percent_of_their_mean_size": null}}}, {"quantity": "the polar phase's gap, in eV", "methods_and_checks": ["DFT, from structures that the learned potential PET-MAD proposed. Each semilocal functional has its own relaxations, and any other method is a single point on those of r²SCAN+rVV10. A film is a bulk cell, strained from its own composition's stress-free polar phase. The gap counts a defect's level. The nearest checks against measurements follow. The HSE06 gap, against a film of Hf0.5Zr0.5O2: 6% too high on 1 value (mark 10%). This met our marks."], "members": [{"member": "HfO2", "r²SCAN+rVV10": 3.86, "r²SCAN": 3.92, "PBEsol": 3.41, "LDA": 3.37, "HSE06": 4.94}, {"member": "ZrO2", "r²SCAN+rVV10": 3.75, "r²SCAN": 3.8, "PBEsol": 3.33, "LDA": 3.3, "HSE06": 4.82}], "agreement": {"margin": 0.03, "all methods": {"on_each_member's_sign": {"agree": 2, "disagree": 0}, "on_each_pair's_order": {"agree": 1, "disagree": 0}}, "r²SCAN against r²SCAN+rVV10": {"on_each_member's_sign": {"agree": 2, "disagree": 0}, "on_each_pair's_order": {"agree": 1, "disagree": 0}, "mean_difference": 0.055, "mean_absolute_difference_as_percent_of_the_mean_size": 1.4, "mean_absolute_difference_in_changes_between_members_as_percent_of_their_mean_size": 9.1}, "PBEsol against r²SCAN+rVV10": {"on_each_member's_sign": {"agree": 2, "disagree": 0}, "on_each_pair's_order": {"agree": 1, "disagree": 0}, "mean_difference": -0.435, "mean_absolute_difference_as_percent_of_the_mean_size": 11.4, "mean_absolute_difference_in_changes_between_members_as_percent_of_their_mean_size": 27.3}, "LDA against r²SCAN+rVV10": {"on_each_member's_sign": {"agree": 2, "disagree": 0}, "on_each_pair's_order": {"agree": 1, "disagree": 0}, "mean_difference": -0.47, "mean_absolute_difference_as_percent_of_the_mean_size": 12.4, "mean_absolute_difference_in_changes_between_members_as_percent_of_their_mean_size": 36.4}, "HSE06 against r²SCAN+rVV10": {"on_each_member's_sign": {"agree": 2, "disagree": 0}, "on_each_pair's_order": {"agree": 1, "disagree": 0}, "mean_difference": 1.08, "mean_absolute_difference_as_percent_of_the_mean_size": 28.3, "mean_absolute_difference_in_changes_between_members_as_percent_of_their_mean_size": 9.1}}}, {"quantity": "the barrier to uniform reversal by the tetragonal structure, in meV per formula unit", "methods_and_checks": ["DFT, from structures that the learned potential PET-MAD proposed. Each semilocal functional has its own relaxations, and any other method is a single point on those of r²SCAN+rVV10. A film is a bulk cell, strained from its own composition's stress-free polar phase. A barrier is its top over the starting state, so it leaves out the larger climb from any lower structure on the way. Barriers have no measured values. The nearest checks against measurements follow, for r²SCAN+rVV10. The steepest slope of a uniform reversal's energy against its polarisation, on the route where it's least, against the coercive fields along c of (111) HfO2 films with Ce, Y or Zr: 7.7 times as large on 5 values (mark 50%). This missed our marks. Films switch by nuclei and moving walls."], "members": [{"member": "HfO2", "r²SCAN+rVV10": 68.7, "r²SCAN": 64.4, "PBEsol": 62.7, "LDA": 64.8, "HSE06": 60.6}, {"member": "ZrO2", "r²SCAN+rVV10": 39.4, "r²SCAN": 37.8, "PBEsol": 36.7, "LDA": 33.4, "HSE06": 37.4}], "agreement": {"margin": 2.0, "all methods": {"on_each_member's_sign": {"agree": 2, "disagree": 0}, "on_each_pair's_order": {"agree": 1, "disagree": 0}}, "r²SCAN against r²SCAN+rVV10": {"on_each_member's_sign": {"agree": 2, "disagree": 0}, "on_each_pair's_order": {"agree": 1, "disagree": 0}, "mean_difference": -2.95, "mean_absolute_difference_as_percent_of_the_mean_size": 5.5, "mean_absolute_difference_in_changes_between_members_as_percent_of_their_mean_size": 9.2}, "PBEsol against r²SCAN+rVV10": {"on_each_member's_sign": {"agree": 2, "disagree": 0}, "on_each_pair's_order": {"agree": 1, "disagree": 0}, "mean_difference": -4.35, "mean_absolute_difference_as_percent_of_the_mean_size": 8.0, "mean_absolute_difference_in_changes_between_members_as_percent_of_their_mean_size": 11.3}, "LDA against r²SCAN+rVV10": {"on_each_member's_sign": {"agree": 2, "disagree": 0}, "on_each_pair's_order": {"agree": 1, "disagree": 0}, "mean_difference": -4.95, "mean_absolute_difference_as_percent_of_the_mean_size": 9.2, "mean_absolute_difference_in_changes_between_members_as_percent_of_their_mean_size": 7.2}, "HSE06 against r²SCAN+rVV10": {"on_each_member's_sign": {"agree": 2, "disagree": 0}, "on_each_pair's_order": {"agree": 1, "disagree": 0}, "mean_difference": -5.05, "mean_absolute_difference_as_percent_of_the_mean_size": 9.3, "mean_absolute_difference_in_changes_between_members_as_percent_of_their_mean_size": 20.8}}}, {"quantity": "the barrier to uniform reversal across the cation planes, in meV per formula unit", "methods_and_checks": ["DFT, from structures that the learned potential PET-MAD proposed. Each semilocal functional has its own relaxations, and any other method is a single point on those of r²SCAN+rVV10. A film is a bulk cell, strained from its own composition's stress-free polar phase. A barrier is its top over the starting state, so it leaves out the larger climb from any lower structure on the way. Barriers have no measured values. The nearest checks against measurements follow, for r²SCAN+rVV10. The steepest slope of a uniform reversal's energy against its polarisation, on the route where it's least, against the coercive fields along c of (111) HfO2 films with Ce, Y or Zr: 7.7 times as large on 5 values (mark 50%). This missed our marks. Films switch by nuclei and moving walls."], "members": [{"member": "HfO2", "r²SCAN+rVV10": 156.8, "r²SCAN": 168.5, "PBEsol": 156.9, "LDA": 154.6, "HSE06": 182.8}, {"member": "ZrO2", "r²SCAN+rVV10": 127.6, "r²SCAN": 139.2, "PBEsol": 130.6, "LDA": 128.5, "HSE06": 157.7}], "agreement": {"margin": 2.0, "all methods": {"on_each_member's_sign": {"agree": 2, "disagree": 0}, "on_each_pair's_order": {"agree": 1, "disagree": 0}}, "r²SCAN against r²SCAN+rVV10": {"on_each_member's_sign": {"agree": 2, "disagree": 0}, "on_each_pair's_order": {"agree": 1, "disagree": 0}, "mean_difference": 11.6, "mean_absolute_difference_as_percent_of_the_mean_size": 8.2, "mean_absolute_difference_in_changes_between_members_as_percent_of_their_mean_size": 0.3}, "PBEsol against r²SCAN+rVV10": {"on_each_member's_sign": {"agree": 2, "disagree": 0}, "on_each_pair's_order": {"agree": 1, "disagree": 0}, "mean_difference": 1.55, "mean_absolute_difference_as_percent_of_the_mean_size": 1.1, "mean_absolute_difference_in_changes_between_members_as_percent_of_their_mean_size": 9.9}, "LDA against r²SCAN+rVV10": {"on_each_member's_sign": {"agree": 2, "disagree": 0}, "on_each_pair's_order": {"agree": 1, "disagree": 0}, "mean_difference": -0.65, "mean_absolute_difference_as_percent_of_the_mean_size": 1.1, "mean_absolute_difference_in_changes_between_members_as_percent_of_their_mean_size": 10.6}, "HSE06 against r²SCAN+rVV10": {"on_each_member's_sign": {"agree": 2, "disagree": 0}, "on_each_pair's_order": {"agree": 1, "disagree": 0}, "mean_difference": 28.0, "mean_absolute_difference_as_percent_of_the_mean_size": 19.7, "mean_absolute_difference_in_changes_between_members_as_percent_of_their_mean_size": 14.0}}}, {"quantity": "the barrier on the lowest free path found, in meV per formula unit", "methods_and_checks": ["DFT, from structures that the learned potential PET-MAD proposed. Each semilocal functional has its own relaxations, and any other method is a single point on those of r²SCAN+rVV10. A film is a bulk cell, strained from its own composition's stress-free polar phase. A barrier is its top over the starting state, so it leaves out the larger climb from any lower structure on the way. On a free path the rows of atoms needn't reverse in step, so its barrier depends on the cell's size. The main method is r²SCAN+rVV10. The other methods have only the saddle that is highest in the main one. Barriers have no measured values. The nearest checks against measurements follow, for r²SCAN+rVV10. The steepest slope of a uniform reversal's energy against its polarisation, on the route where it's least, against the coercive fields along c of (111) HfO2 films with Ce, Y or Zr: 7.7 times as large on 5 values (mark 50%). This missed our marks. Films switch by nuclei and moving walls."], "members": [{"member": "HfO2", "r²SCAN+rVV10": 38.7, "r²SCAN": 33.4, "PBEsol": 30.1, "LDA": 36.9, "HSE06": 32.8}, {"member": "ZrO2", "r²SCAN+rVV10": 25.0, "r²SCAN": 22.1, "PBEsol": 22.7, "LDA": 24.0, "HSE06": 19.6}], "agreement": {"margin": 2.0, "all methods": {"on_each_member's_sign": {"agree": 2, "disagree": 0}, "on_each_pair's_order": {"agree": 1, "disagree": 0}}, "r²SCAN against r²SCAN+rVV10": {"on_each_member's_sign": {"agree": 2, "disagree": 0}, "on_each_pair's_order": {"agree": 1, "disagree": 0}, "mean_difference": -4.1, "mean_absolute_difference_as_percent_of_the_mean_size": 12.9, "mean_absolute_difference_in_changes_between_members_as_percent_of_their_mean_size": 17.5}, "PBEsol against r²SCAN+rVV10": {"on_each_member's_sign": {"agree": 2, "disagree": 0}, "on_each_pair's_order": {"agree": 1, "disagree": 0}, "mean_difference": -5.45, "mean_absolute_difference_as_percent_of_the_mean_size": 17.1, "mean_absolute_difference_in_changes_between_members_as_percent_of_their_mean_size": 46.0}, "LDA against r²SCAN+rVV10": {"on_each_member's_sign": {"agree": 2, "disagree": 0}, "on_each_pair's_order": {"agree": 1, "disagree": 0}, "mean_difference": -1.4, "mean_absolute_difference_as_percent_of_the_mean_size": 4.4, "mean_absolute_difference_in_changes_between_members_as_percent_of_their_mean_size": 5.8}, "HSE06 against r²SCAN+rVV10": {"on_each_member's_sign": {"agree": 2, "disagree": 0}, "on_each_pair's_order": {"agree": 1, "disagree": 0}, "mean_difference": -5.65, "mean_absolute_difference_as_percent_of_the_mean_size": 17.7, "mean_absolute_difference_in_changes_between_members_as_percent_of_their_mean_size": 3.6}}}, {"quantity": "the polarisation that reverses by the tetragonal structure, in μC/cm²", "methods_and_checks": ["DFT, from structures that the learned potential PET-MAD proposed. Each semilocal functional has its own relaxations, and any other method is a single point on those of r²SCAN+rVV10. A film is a bulk cell, strained from its own composition's stress-free polar phase. The nearest checks against measurements follow, for r²SCAN+rVV10. The polarisation by the tetragonal route, against spontaneous ones inferred from Y-doped HfO2 films: 12% off on 3 values (mark 20%). This met our marks. That polarisation, against √3 times the remanent one of (111) HfO2 films with Ce, Y or Zr: 2.1 times as large on 5 values (mark 20%); the changes are 46% off; 2 of 2 go the right way. This missed our marks. A remanent value counts only the part of a film that is polar and switches."], "members": [{"member": "HfO2", "r²SCAN+rVV10": 48.4, "r²SCAN": 46.5, "PBEsol": 48.6, "LDA": 50.8}, {"member": "ZrO2", "r²SCAN+rVV10": 46.6, "r²SCAN": 44.7, "PBEsol": 47.4, "LDA": 48.2}], "agreement": {"margin": 0.3, "all methods": {"on_each_member's_sign": {"agree": 2, "disagree": 0}, "on_each_pair's_order": {"agree": 1, "disagree": 0}}, "r²SCAN against r²SCAN+rVV10": {"on_each_member's_sign": {"agree": 2, "disagree": 0}, "on_each_pair's_order": {"agree": 1, "disagree": 0}, "mean_difference": -1.9, "mean_absolute_difference_as_percent_of_the_mean_size": 4.0, "mean_absolute_difference_in_changes_between_members_as_percent_of_their_mean_size": 0.0}, "PBEsol against r²SCAN+rVV10": {"on_each_member's_sign": {"agree": 2, "disagree": 0}, "on_each_pair's_order": {"agree": 1, "disagree": 0}, "mean_difference": 0.5, "mean_absolute_difference_as_percent_of_the_mean_size": 1.1, "mean_absolute_difference_in_changes_between_members_as_percent_of_their_mean_size": 33.3}, "LDA against r²SCAN+rVV10": {"on_each_member's_sign": {"agree": 2, "disagree": 0}, "on_each_pair's_order": {"agree": 1, "disagree": 0}, "mean_difference": 2.0, "mean_absolute_difference_as_percent_of_the_mean_size": 4.2, "mean_absolute_difference_in_changes_between_members_as_percent_of_their_mean_size": 44.4}}}, {"quantity": "the polarisation that reverses across the cation planes, in μC/cm²", "methods_and_checks": ["DFT, from structures that the learned potential PET-MAD proposed. Each semilocal functional has its own relaxations, and any other method is a single point on those of r²SCAN+rVV10. A film is a bulk cell, strained from its own composition's stress-free polar phase. The nearest checks against measurements follow, for r²SCAN+rVV10. The polarisation by the tetragonal route, against spontaneous ones inferred from Y-doped HfO2 films: 12% off on 3 values (mark 20%). This met our marks. That polarisation, against √3 times the remanent one of (111) HfO2 films with Ce, Y or Zr: 2.1 times as large on 5 values (mark 20%); the changes are 46% off; 2 of 2 go the right way. This missed our marks. A remanent value counts only the part of a film that is polar and switches."], "members": [{"member": "HfO2", "r²SCAN+rVV10": 66.6, "r²SCAN": 68.1, "PBEsol": 66.8, "LDA": 66.4}, {"member": "ZrO2", "r²SCAN+rVV10": 65.8, "r²SCAN": 67.5, "PBEsol": 66.2, "LDA": 66.1}], "agreement": {"margin": 0.3, "all methods": {"on_each_member's_sign": {"agree": 2, "disagree": 0}, "on_each_pair's_order": {"agree": 0, "disagree": 0, "too_close_to_tell": 1}}, "r²SCAN against r²SCAN+rVV10": {"on_each_member's_sign": {"agree": 2, "disagree": 0}, "on_each_pair's_order": {"agree": 1, "disagree": 0}, "mean_difference": 1.6, "mean_absolute_difference_as_percent_of_the_mean_size": 2.4, "mean_absolute_difference_in_changes_between_members_as_percent_of_their_mean_size": 25.0}, "PBEsol against r²SCAN+rVV10": {"on_each_member's_sign": {"agree": 2, "disagree": 0}, "on_each_pair's_order": {"agree": 1, "disagree": 0}, "mean_difference": 0.3, "mean_absolute_difference_as_percent_of_the_mean_size": 0.5, "mean_absolute_difference_in_changes_between_members_as_percent_of_their_mean_size": 25.0}, "LDA against r²SCAN+rVV10": {"on_each_member's_sign": {"agree": 2, "disagree": 0}, "on_each_pair's_order": {"agree": 0, "disagree": 0, "too_close_to_tell": 1}, "mean_difference": 0.05, "mean_absolute_difference_as_percent_of_the_mean_size": 0.4, "mean_absolute_difference_in_changes_between_members_as_percent_of_their_mean_size": 62.5}}}]}